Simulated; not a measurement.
{"formula": "C11H13NO3", "space_group": "P2_1", "property": "electric field gradients and quadrupole couplings", "method": {"name": "r²SCAN+rVV10", "program": "dft", "known_error": "In our tests on 74 crystals, 83 quadrupole couplings of various elements lay typically 10% from the measured ones, and within 25% four times in five, though small ones can be far off."}, "notes": ["The gradients are for atoms at rest. Vzz is the tensor's principal value of largest size. A coupling is the size of eQVzz/h, for the isotope's tabulated quadrupole moment Q (Stone, IAEA, INDC(NDS)-0833, 2021). A site's number counts its element's sites in the structure's order.", "Our tests had no ²H, and no ¹⁴N in a molecule. Where water or a CH₃, NH₃ or NH₄ group turns, a measured coupling is an average, and can be far smaller.", "The remaining notes are on the crystal's structure and ground state.", "In a crystal of molecules, the gap in r²SCAN+rVV10 was typically 35 to 45% narrower than by G₀W₀ in our tests."], "caution": "Some of these results are doubtful; see the notes after them.", "structure": {"cell": {"a": 5.472, "b": 7.65, "c": 12.255, "beta": 93.28}, "sites": [["C", "2a", 0.028, 0, 0.3262], ["C", "2a", 0.0417, 0.2029, 0.9421], ["C", "2a", 0.082, 0.217, 0.0548], ["C", "2a", 0.1746, 0.0584, 0.7157], ["C", "2a", 0.1827, 0.2482, 0.7507], ["C", "2a", 0.2113, 0.2719, 0.873], ["C", "2a", 0.2338, 0.1076, 0.3645], ["C", "2a", 0.2919, 0.2994, 0.0989], ["C", "2a", 0.3319, 0.3689, 0.458], ["C", "2a", 0.4179, 0.3583, 0.9175], ["C", "2a", 0.4587, 0.3712, 0.0302], ["H", "2a", 0.051, 0.6623, 0.8924], ["H", "2a", 0.0256, -0.0111, 0.7518], ["H", "2a", 0.1213, 0.6377, 0.0917], ["H", "2a", 0.1557, 0.5514, 0.6735], ["H", "2a", 0.1521, 0.0464, 0.6269], ["H", "2a", 0.2334, 0.4783, 0.4906], ["H", "2a", 0.3255, 0.3081, 0.1869], ["H", "2a", 0.3315, 0.3166, 0.7135], ["H", "2a", 0.3475, -0.0021, 0.7436], ["H", "2a", 0.4477, 0.3068, 0.5222], ["H", "2a", 0.3783, 0.9372, 0.9366], ["H", "2a", 0.444, 0.413, 0.3928], ["H", "2a", 0.4514, 0.9128, 0.1363], ["O", "2a", 0.1477, 0.2489, 0.4157], ["O", "2a", 0.2456, 0.7523, 0.2905], ["O", "2a", 0.4503, 0.0824, 0.3531], ["N", "2a", 0.0508, 0.8378, 0.2922]], "relaxed_in": "r²SCAN+rVV10", "starting_structure": "a measured one from the Crystallography Open Database"}, "values": {"sites": {"C1": {"Vzz_1e21_V_per_m2": -1.52, "asymmetry": 0.89}, "C2": {"Vzz_1e21_V_per_m2": 3.02, "asymmetry": 0.06}, "C3": {"Vzz_1e21_V_per_m2": 2.98, "asymmetry": 0.12}, "C4": {"Vzz_1e21_V_per_m2": 0.97, "asymmetry": 0.34}, "C5": {"Vzz_1e21_V_per_m2": 3.76, "asymmetry": 0.38}, "C6": {"Vzz_1e21_V_per_m2": 2.28, "asymmetry": 0.76}, "C7": {"Vzz_1e21_V_per_m2": -3.02, "asymmetry": 0.85}, "C8": {"Vzz_1e21_V_per_m2": 2.88, "asymmetry": 0.23}, "C9": {"Vzz_1e21_V_per_m2": 4.97, "asymmetry": 0.04}, "C10": {"Vzz_1e21_V_per_m2": 3.06, "asymmetry": 0.13}, "C11": {"Vzz_1e21_V_per_m2": 3.1, "asymmetry": 0.06}, "H1": {"Vzz_1e21_V_per_m2": 2.88, "asymmetry": 0.06, "isotope": "2H", "quadrupole_coupling_size_MHz": 0.199, "highest_NQR_line_MHz": 0.152}, "H2": {"Vzz_1e21_V_per_m2": 2.83, "asymmetry": 0.04, "isotope": "2H", "quadrupole_coupling_size_MHz": 0.196, "highest_NQR_line_MHz": 0.149}, "H3": {"Vzz_1e21_V_per_m2": 2.85, "asymmetry": 0.06, "isotope": "2H", "quadrupole_coupling_size_MHz": 0.197, "highest_NQR_line_MHz": 0.151}, "H4": {"Vzz_1e21_V_per_m2": 2.74, "asymmetry": 0.14, "isotope": "2H", "quadrupole_coupling_size_MHz": 0.19, "highest_NQR_line_MHz": 0.149}, "H5": {"Vzz_1e21_V_per_m2": 2.81, "asymmetry": 0.03, "isotope": "2H", "quadrupole_coupling_size_MHz": 0.194, "highest_NQR_line_MHz": 0.147}, "H6": {"Vzz_1e21_V_per_m2": 2.82, "asymmetry": 0.09, "isotope": "2H", "quadrupole_coupling_size_MHz": 0.195, "highest_NQR_line_MHz": 0.15}, "H7": {"Vzz_1e21_V_per_m2": 2.91, "asymmetry": 0.07, "isotope": "2H", "quadrupole_coupling_size_MHz": 0.201, "highest_NQR_line_MHz": 0.154}, "H8": {"Vzz_1e21_V_per_m2": 2.53, "asymmetry": 0.05, "isotope": "2H", "quadrupole_coupling_size_MHz": 0.175, "highest_NQR_line_MHz": 0.133}, "H9": {"Vzz_1e21_V_per_m2": 2.84, "asymmetry": 0.03, "isotope": "2H", "quadrupole_coupling_size_MHz": 0.196, "highest_NQR_line_MHz": 0.148}, "H10": {"Vzz_1e21_V_per_m2": 2.7, "asymmetry": 0.09, "isotope": "2H", "quadrupole_coupling_size_MHz": 0.186, "highest_NQR_line_MHz": 0.144}, "H11": {"Vzz_1e21_V_per_m2": 2.87, "asymmetry": 0.06, "isotope": "2H", "quadrupole_coupling_size_MHz": 0.198, "highest_NQR_line_MHz": 0.152}, "H12": {"Vzz_1e21_V_per_m2": 2.79, "asymmetry": 0.11, "isotope": "2H", "quadrupole_coupling_size_MHz": 0.193, "highest_NQR_line_MHz": 0.15}, "H13": {"Vzz_1e21_V_per_m2": 2.85, "asymmetry": 0.07, "isotope": "2H", "quadrupole_coupling_size_MHz": 0.197, "highest_NQR_line_MHz": 0.151}, "O1": {"Vzz_1e21_V_per_m2": 15.4, "asymmetry": 0.41, "isotope": "17O", "quadrupole_coupling_size_MHz": 9.51, "highest_NQR_line_MHz": 2.77}, "O2": {"Vzz_1e21_V_per_m2": -21.6, "asymmetry": 0.99, "isotope": "17O", "quadrupole_coupling_size_MHz": 13.4, "highest_NQR_line_MHz": 3.55}, "O3": {"Vzz_1e21_V_per_m2": -14.9, "asymmetry": 0.1, "isotope": "17O", "quadrupole_coupling_size_MHz": 9.21, "highest_NQR_line_MHz": 2.76}, "N": {"Vzz_1e21_V_per_m2": -2.83, "asymmetry": 0.67, "Vzz_axis": "at 89° to its shortest bond (to O)", "isotope": "14N", "quadrupole_coupling_size_MHz": 1.4, "highest_NQR_line_MHz": 1.29}}}, "ground_state": {"method": "r²SCAN+rVV10", "program": "dft", "energy_above_hull_meV_per_atom": 257, "magnetic_order": "none"}, "notes_on_the_results": {"notes": ["By Löwdin's projections, N's p orbital along the axis of Vzz holds 1.23 electrons, and the two across it 1.12 each on average. These counts move charge from anions to cations, so they compare only between sites with like neighbours, and to about 0.03 electron. In our tests an imbalance of under 0.2 electron followed the gradient poorly.", "Where the asymmetry is near 1, Vzz's sign and axis say little.", "The remaining notes are on the crystal's structure and ground state.", "Its volume ends 9% smaller than in the measured structure from which it began. The calculation leaves out thermal and zero-point expansion."]}, "run_times": {"this_property": ["r²SCAN+rVV10 single point with electric field gradients (56 atoms, 105 k-points): 23 s on 16 vCPUs (AMD EPYC).", "r²SCAN+rVV10 single point (56 atoms, 105 k-points): 39 s on 16 vCPUs (AMD EPYC).", "Together these used 17 vCPU-minutes."]}}